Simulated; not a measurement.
{"subject": "Segregation of Ta to the coincidence interface of Cu(111) with Ti(0001)", "series": ["Guests at the coincidence interface of Cu(111) with Ti(0001), in which the guest changes", "Ta at the interfaces of Cu (fcc), in which the other material or the faces that meet changes"], "method": "Plane-wave PAW r²SCAN, at a cutoff of 450 eV, with no spin–orbit coupling, zero-point energy or entropy. The periodic cell has 120 sites and one guest for every 0.66 nm² of the interface, 8.8 Å from its images. Its size is fixed, and its second interface, whose atoms are held, is 14.7 Å away across the Cu. The learned potential PET-MAD proposed forms at the interface from 19 starts. r²SCAN relaxed 5 of those forms, mostly the likeliest to be lowest. The perfect crystal, in a cell of 108 sites, was searched likewise. The starts had the guest both on sites and in holes, and an atom that it replaces goes to the perfect crystal. A guest beside a vacancy wasn't tried, and a large one may lie lower there. Nor was it tried on the sites of the Ti or inside that, where it may lie lower. Relaxations ran to 0.015 eV/Å, looser than the program's default, on 6 k-points with a Gaussian smearing of 0.25 eV. Each energy is a single point on 35 k-points, at a smearing of 0.15 eV, with a search for lower electronic states, extrapolated to no smearing. In those the program solves a few k-points and interpolates to the rest, which isn't its default, and the search's trials take a coarser mesh. The other cells' meshes are about as dense. The other methods are such single points on r²SCAN's lowest structures, scaled to their own volume of Cu: PBEsol (360 eV, lengths × 0.9964) and RPBE (360 eV, lengths × 1.0269). Neighbours are an element's atoms up to 1.25 times as far as its nearest. A Bader charge is left out where the program warned that the basins are ill-defined. A segregation energy is a form's energy less that of the guest's lowest form in the perfect crystal, so a negative one means that the interface binds it. Whether the guest would dissolve or precipitate isn't tested.", "known_errors": "In our tests on 6 cases at interfaces, twice the area moved the lowest segregation energy by 0.04 eV on average (8% of the mean size, and at most 0.11 eV), and the change in the work of separation by 0.07 eV on average (8% of the mean size, and at most 0.18 eV). Harder searches on other potentials found a form over 0.05 eV lower, in the bulk or at the interface, in none of 20 random cases, and on the faces in 4 of 20. None of those tests had a compound wire or SiO2. ", "lab_check": "Too few measurements could be compared to pass or fail our segregation energies at interfaces. Against the only one, a loosely measured enthalpy at Al's interface with Al₂O₃, r²SCAN bound the guest too weakly, by 57% of the measured size.", "clean_interface": {"method": "r²SCAN", "surface_cells_of_wire_and_partner": [4, 3], "angle_between_their_shortest_lattice_vectors_deg": 30.0, "wire_strain_percent": 0, "partner_principal_strains_percent": [-0.6, -0.6], "wire_thickness_A": 14.7, "partner_thickness_A": 9.2, "wire_atoms_in_a_full_layer": 12, "wire_atoms_added_at_the_interface": 0, "wires_outer_layers": [{"atoms": 12, "spacing_from_the_partners_first_layer_A": 2.27}], "pairs_across_the_interface": {"Cu-Ti": {"shortest_A": 2.49, "within_3.5_A": {"pairs_per_nm2": 54.2, "mean_A": 2.88}}}, "work_of_separation_J_m2": 3.37, "work_of_parting_one_layer_within_the_wire_J_m2": 2.93, "found_by": "learned potentials' searches over translations and the number of the wire's atoms, with the lowest forms relaxed in r²SCAN. The orientation and termination were chosen, and the interface was kept sharp."}, "in_the_perfect_crystal": [{"form": "in place of Cu", "r²SCAN": {"site_without_the_guest": {"neighbours": "12 Cu at a mean 2.53 Å", "Voronoi_volume_A3": 11.4}, "guest_to_neighbours_A": {"Cu": [2.59, 2.59, 2.59, 2.59, 2.59, 2.59, 2.59, 2.59, 2.59, 2.59, 2.59, 2.59]}, "guest_Voronoi_volume_A3": 12.3, "largest_move_of_the_host_A": 0.06, "guest_Bader_charge_e": 1.18, "guest_Hirshfeld_moment_muB": 0.0}, "PBEsol": {"guest_Hirshfeld_moment_muB": 0.0}, "RPBE": {"guest_Hirshfeld_moment_muB": 0.0}}], "at_the_interface": [{"form": "in place of Cu, 1.1 Å from the plane (the roomiest site)", "such_places_per_nm2": 13.55, "r²SCAN": {"site_without_the_guest": {"neighbours": "9 Cu at a mean 2.54 Å and 1 Ti at a mean 2.49 Å", "Voronoi_volume_A3": 12.5}, "guest_to_neighbours_A": {"Cu": [2.55, 2.61, 2.61, 2.61, 2.62, 2.62, 2.63, 2.67, 2.68], "Ti": [2.6, 3.07, 3.1]}, "guest_Voronoi_volume_A3": 13.7, "largest_move_of_the_host_A": 0.28, "guest_Hirshfeld_moment_muB": 0.0, "segregation_energy_eV": -0.41}, "PBEsol": {"guest_Hirshfeld_moment_muB": 0.0}, "RPBE": {"guest_Hirshfeld_moment_muB": 0.0}}, {"form": "in place of Cu, 1.1 Å from the plane", "such_places_per_nm2": 4.52, "r²SCAN": {"site_without_the_guest": {"neighbours": "9 Cu at a mean 2.55 Å and 3 Ti at a mean 2.75 Å", "Voronoi_volume_A3": 12.3}, "guest_to_neighbours_A": {"Cu": [2.5, 2.51, 2.51, 2.63, 2.63, 2.63, 2.66, 2.66, 2.67], "Ti": [2.84, 2.84, 2.85]}, "guest_Voronoi_volume_A3": 13.2, "largest_move_of_the_host_A": 0.13, "guest_Hirshfeld_moment_muB": 0.0, "segregation_energy_eV": -0.31}}, {"form": "in place of Cu, 3.2 Å from the plane", "such_places_per_nm2": 4.52, "r²SCAN": {"site_without_the_guest": {"neighbours": "12 Cu at a mean 2.53 Å", "Voronoi_volume_A3": 11.5}, "guest_to_neighbours_A": {"Cu": [2.56, 2.56, 2.57, 2.6, 2.6, 2.6, 2.6, 2.6, 2.6, 2.61, 2.61, 2.61]}, "guest_Voronoi_volume_A3": 12.3, "largest_move_of_the_host_A": 0.1, "guest_Bader_charge_e": 1.15, "guest_Hirshfeld_moment_muB": 0.0, "segregation_energy_eV": -0.1}}, {"form": "in place of Cu, 3.2 Å from the plane (the tightest site)", "such_places_per_nm2": 13.55, "r²SCAN": {"site_without_the_guest": {"neighbours": "12 Cu at a mean 2.54 Å", "Voronoi_volume_A3": 11.5}, "guest_to_neighbours_A": {"Cu": [2.56, 2.57, 2.58, 2.58, 2.58, 2.59, 2.6, 2.6, 2.6, 2.61, 2.63, 2.64]}, "guest_Voronoi_volume_A3": 12.4, "largest_move_of_the_host_A": 0.13, "guest_Bader_charge_e": 1.16, "guest_Hirshfeld_moment_muB": 0.0, "segregation_energy_eV": -0.07}}, {"form": "near a site of Cu, whose atom it has pushed into a hole, 1.1 Å from the plane", "such_places_per_nm2": 13.55, "r²SCAN": {"site_without_the_guest": {"neighbours": "9 Cu at a mean 2.54 Å and 1 Ti at a mean 2.49 Å", "Voronoi_volume_A3": 12.5}, "guest_off_that_site_A": 0.84, "guest_to_neighbours_A": {"Cu": [2.42, 2.46, 2.47, 2.51, 2.55, 2.6, 2.6, 2.66, 2.88], "Ti": [2.77, 2.94, 3.04]}, "guest_Voronoi_volume_A3": 12.9, "largest_move_of_the_host_but_for_the_pushed_atom_A": 1.07, "guest_Hirshfeld_moment_muB": 0.0, "segregation_energy_eV": 1.28}}], "lowest_form": {"segregation_energy_eV": {"r²SCAN": -0.41, "PBEsol": -0.39, "RPBE": -0.38}, "agreement": "The methods agree on the sign. In r²SCAN, PBEsol and RPBE the interface binds the guest. They span 0.03 eV, or 7% of the largest."}, "cohesion": {"method": "The cell is parted between its two materials by 13 Å of vacuum, with a dipole correction, and relaxed. The change in the work of separation is the guest's energy on the faces less that in its lowest form at the interface (Rice and Wang's measure), so a positive one strengthens it and a negative one embrittles it. This is ideal brittle parting, with no plasticity, and it matters only as far as the guest gathers there. r²SCAN relaxed 5 of the potential's forms on the faces. The two materials stay joined at the cell's second interface.", "lab_check": "This sort missed its lab check, of the sign of a guest's effect on adhesion. With the guest in the lowest form that counted on either face, r²SCAN (in some cases r²SCAN+rVV10) had the right sign in 12 of 13 cases where it lowers a measured adhesion, and in 6 of 11 where it raises one (3 of 11 before we found values on oxides' faces unsound, and stopped counting them). With the guest kept on the wire's face those were 9 of 13 and 9 of 11. Most of the measurements are loose, and a bare face can be far more reactive than a real one.", "doubts": ["Some of these results are doubtful; see the notes after them."], "with_the_guest_on_the_face_of_the_wire": {"form": "in place of Cu, 1.9 Å beneath the outermost plane of the face of Cu", "r²SCAN": {"site_without_the_guest": {"neighbours": "12 Cu at a mean 2.52 Å", "Voronoi_volume_A3": 11.3}, "guest_to_neighbours_A": {"Cu": [2.55, 2.55, 2.55, 2.58, 2.58, 2.58, 2.58, 2.58, 2.58, 2.66, 2.66, 2.66]}, "guest_Voronoi_volume_A3": 12.3, "largest_move_of_the_host_A": 0.2, "guest_Bader_charge_e": 1.21, "guest_Hirshfeld_moment_muB": 0.0, "change_in_work_function_eV": -0.02, "segregation_energy_eV": -0.02}, "PBEsol": {"guest_Hirshfeld_moment_muB": 0.0}, "RPBE": {"guest_Hirshfeld_moment_muB": 0.0}, "change_in_work_of_separation_eV_per_guest": {"r²SCAN": 0.39, "PBEsol": 0.37, "RPBE": 0.37}, "at_this_coverage": {"r²SCAN": {"J_m2": 0.09, "percent_of_the_clean_work": 2.8}}, "agreement": "The methods agree on the sign. In r²SCAN, PBEsol and RPBE it raises the work of separation of the interface. They span 0.02 eV, or 5% of the largest."}, "with_the_guest_on_the_face_of_the_other_material": {"form": "added, 1.8 Å beyond the outermost plane of the face of Ti", "r²SCAN": {"guest_to_neighbours_A": {"Ti": [2.4, 2.63, 2.87]}, "largest_move_of_the_host_A": 0.41, "guest_Hirshfeld_moment_muB": 1.33, "change_in_work_function_eV": -0.25, "segregation_energy_eV": 1.1}, "PBEsol": {"guest_Hirshfeld_moment_muB": 0.85}, "RPBE": {"guest_Hirshfeld_moment_muB": 1.26}, "change_in_work_of_separation_eV_per_guest": {"r²SCAN": 1.51, "PBEsol": 1.5, "RPBE": 1.43}, "at_this_coverage": {"r²SCAN": {"J_m2": 0.36, "percent_of_the_clean_work": 10.8}}, "agreement": "The methods agree on the sign. In r²SCAN, PBEsol and RPBE it raises the work of this parting, which isn't the easiest. They span 0.08 eV, or 5% of the largest."}, "notes_on_the_results": {"doubts": ["In r²SCAN, PBEsol and RPBE, on the faces, the cell without the guest is magnetic, and the guest can change its moments.", "The clean Cu parts more easily within itself, so this isn't where the joint would break, and its own atoms may also gain by staying on the other face."]}}, "structure": {"about": "The lowest form at the interface, relaxed in r²SCAN, in Å, from the guest outwards. The interface is normal to z.", "cell": [[7.585, 4.379, 0.0], [-7.585, 4.379, 0.0], [0.0, 0.0, 23.902]], "atoms": "Ta 0.00 0.00 0.00; Cu 1.27 -2.21 -0.05; Ti -0.37 0.79 2.45; Cu 1.17 2.32 -0.11; Cu -2.60 0.20 -0.12; Cu -1.29 2.27 -0.01; Cu -1.42 -2.20 -0.11; Cu -0.02 -1.43 -2.20; Cu 2.62 0.19 -0.12; Cu 1.26 0.80 -2.21; Cu -1.29 0.81 -2.21; Ti -0.31 -2.14 2.18; Ti 2.09 -0.76 2.15; Cu 2.49 -1.37 -2.18; Cu -2.55 -1.37 -2.18; Ti -2.83 -0.80 2.16; Cu -0.03 2.98 -2.19; Ti 2.21 2.12 2.17; Ti -2.87 2.18 2.17; Cu 3.66 -2.09 -0.10; Cu 0.00 -4.24 -0.13; Ti -0.37 3.63 2.16; Cu -3.81 -2.10 -0.04; Cu 1.26 -3.59 -2.21; Cu -1.28 -3.59 -2.21; Cu 3.81 0.81 -2.20; Cu -1.27 -0.68 -4.25; Cu -3.82 0.81 -2.21; Cu 1.25 -0.68 -4.26; Cu -0.01 1.51 -4.26; Ti -1.24 -0.79 4.51; Ti 1.39 0.72 4.50; Cu -5.04 -0.01 -0.14; Cu 5.09 -0.04 -0.13; Ti 1.31 -2.17 4.45; Cu -0.01 -2.88 -4.27; Ti -1.25 2.26 4.49; Cu 2.53 1.51 -4.27; Cu -2.54 1.52 -4.27; Ti 4.69 0.74 2.19; Cu 5.03 -1.42 -2.19; Cu -5.07 -1.42 -2.20; Cu 2.52 -2.86 -4.26; Cu -2.53 -2.85 -4.26; Cu 3.78 -0.67 -4.24; Cu -3.80 -0.67 -4.25; Ti -3.68 0.71 4.40; Ti 1.30 3.60 4.39; Ti -1.18 -3.65 4.41; Ti 3.82 -0.76 4.40; Ti -5.41 0.74 2.20; Ti -3.74 -2.17 4.44; Cu 0.00 0.04 -6.32; Cu -1.26 -2.14 -6.32; Cu 1.27 -2.15 -6.32; Cu -2.53 0.04 -6.31; Cu 2.53 0.04 -6.31; Cu 1.27 2.24 -6.31; Cu -1.26 2.23 -6.32; Ti -0.39 0.76 6.84; Ti -0.36 -2.19 6.85; Ti 2.15 -0.74 6.85; Ti -2.92 -0.73 6.86; Ti 2.17 2.21 6.85; Cu 6.31 -0.68 -4.26; Cu -6.33 -0.68 -4.25; Cu 0.00 -4.34 -6.32; Cu 3.79 -2.14 -6.32; Cu -3.79 -2.14 -6.33; Ti -2.90 2.20 6.85; Ti -0.38 3.66 6.85; Cu 5.06 0.05 -6.31; Cu -5.06 0.04 -6.31; Ti 4.67 0.75 6.82; Cu 1.28 0.77 -8.36; Cu 0.01 -1.42 -8.38; Cu -1.25 0.76 -8.38; Ti -5.44 0.74 6.83; Cu -2.51 -1.42 -8.38; Cu 2.54 -1.42 -8.38; Cu 0.01 2.95 -8.38; Ti -1.23 -0.71 9.07; Ti 1.30 0.75 9.07; Cu -1.25 -3.61 -8.36; Cu -3.78 0.77 -8.36; Cu 1.28 -3.61 -8.38; Cu 3.80 0.76 -8.38; Ti -1.23 2.21 9.09; Ti 1.30 -2.17 9.09; Ti -3.76 0.75 9.07; Ti -1.23 -3.63 9.07; Ti 3.82 -0.71 9.07; Cu -5.05 -1.42 -8.38; Cu 5.07 -1.42 -8.38; Ti -3.76 -2.17 9.09; Cu 0.04 1.48 -10.42; Cu 1.28 -0.68 -10.43; Cu -1.24 -0.70 -10.47; Cu 0.00 -2.90 -10.43; Cu -2.52 1.48 -10.43; Cu 2.53 1.48 -10.43; Ti -6.29 -0.71 9.07; Cu -2.49 -2.90 -10.42; Cu -3.77 -0.68 -10.43; Cu 3.81 -0.70 -10.47; Cu 0.04 0.01 11.32; Cu -2.50 0.02 11.32; Cu -1.24 -2.17 11.32; Cu 1.29 2.20 11.32; Cu 2.56 0.02 11.32; Cu -5.02 1.48 -10.42; Cu -1.23 2.21 11.52; Cu 1.30 -2.17 11.52; Cu 0.03 -4.35 11.32; Cu 3.82 -2.17 11.32; Cu 6.34 -0.68 -10.43; Cu -6.30 -0.70 -10.47; Cu -3.76 -2.17 11.52; Cu -5.02 0.01 11.32; Cu 5.09 0.01 11.32"}, "run_times": ["relaxations with the learned potential PET-MAD, which propose the guest's sites, 3 runs (108 to 120 atoms): 107 to 188 s each on 16 vCPUs (AMD EPYC, Intel Xeon).", "r²SCAN relaxation, 7 runs (108 to 120 atoms): 95 to 825 s each on 8 vCPUs (AMD EPYC, Intel Xeon).", "r²SCAN single point, with a search for lower electronic states, in the DFT code, 3 runs (108 to 120 atoms): 354 to 780 s each on 16 vCPUs (AMD EPYC).", "PBEsol stresses of the perfect crystal, for its lattice, in the DFT code (1 atoms): 4 s on 16 vCPUs (AMD EPYC).", "PBEsol single point, with a search for lower electronic states, in the DFT code, 2 runs (108 atoms): 319 to 618 s each on 8 vCPUs (AMD EPYC).", "RPBE stresses of the perfect crystal, for its lattice, in the DFT code (1 atoms): 5 s on 16 vCPUs (AMD EPYC).", "RPBE single point, with a search for lower electronic states, in the DFT code, 2 runs (108 atoms): 466 to 627 s each on 8 vCPUs (AMD EPYC).", "r²SCAN relaxation, 5 runs (120 to 121 atoms): 543 to 1,001 s each on 16 vCPUs (AMD EPYC, Intel Xeon, Intel Xeon Platinum 8488C).", "r²SCAN single point, with a search for lower electronic states, in the DFT code, 8 runs (120 to 121 atoms): 35 to 70 s each on one H100.", "PBEsol single point, with a search for lower electronic states, in the DFT code, 4 runs (120 to 121 atoms): 23 to 85 s each on one H100.", "PBEsol single point, with a search for lower electronic states, in the DFT code, 2 runs (120 atoms): 21 to 31 s each on one H200.", "RPBE single point, with a search for lower electronic states, in the DFT code, 4 runs (120 to 121 atoms): 26 to 111 s each on one H100.", "RPBE single point, with a search for lower electronic states, in the DFT code, 2 runs (120 atoms): 23 to 26 s each on one H200.", "r²SCAN relaxation (120 atoms): 27 s on one H200.", "r²SCAN relaxation, 6 runs (120 to 121 atoms): 21 to 55 s each on one H100.", "r²SCAN single point, with a search for lower electronic states, in the DFT code (120 atoms): 118 s on one H200."]}